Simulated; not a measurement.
{"formula": "Sc5NiAg4", "space_group": "P4/mmm", "property": "relaxed structure and formation energy", "method": {"name": "r²SCAN", "program": "dft", "known_error": "On alloys and other crystals with few anions or none in our tests, it missed measured formation enthalpies by 0.05 eV per atom and volumes by 1.5% on average. Its competing phases and elements may have used any of our builds. Put on one zero, their energies agreed within 0.13 meV per atom in nine of ten, but about one magnetic run in fifty ended in another state."}, "notes": ["A learned potential took the relaxation's first steps, and DFT finished it. No distortion of lower symmetry was looked for, except any that an order of spins or orbitals brings, so the crystal may be unstable against one.", "The hull is built from a list of measured and predicted phases of these elements, in the same method. Most of those were relaxed by a learned potential and then loosely by DFT, which in a few left the potential's cell as it was.", "In our tests the cohesive energies of 22 transition metals missed by 0.4 eV per atom on average, and a compound carries its elements' errors in proportion.", "The states at the Fermi level are averaged over about 0.1 eV.", "A label such as Sc1 counts that element's sites, in the structure's order.", "The formation energy is relative to hcp Sc (ferromagnetic in r²SCAN, unlike the real metal; the moments lower that metal by about 40 meV per Sc atom), ferromagnetic fcc Ni and fcc Ag.", "Our list of phases has no other structure of this formula, so none was compared."], "structure": {"cell": {"a": 3.324, "c": 17.215}, "sites": [["Sc", "1a", 0, 0, 0], ["Sc", "2g", 0, 0, 0.206], ["Sc", "2g", 0, 0, 0.4133], ["Ni", "1d", 0.5, 0.5, 0.5], ["Ag", "2h", 0.5, 0.5, 0.1024], ["Ag", "2h", 0.5, 0.5, 0.3091]], "relaxed_in": "r²SCAN", "before_relaxation": {"source": "a calculated one from the Alexandria database", "space_group": "P4/mmm", "cell": {"a": 3.368, "c": 17.166}, "sites": [["Sc", "1a", 0, 0, 0], ["Sc", "2g", 0, 0, 0.2063], ["Sc", "2g", 0, 0, 0.413], ["Ni", "1d", 0.5, 0.5, 0.5], ["Ag", "2h", 0.5, 0.5, 0.1026], ["Ag", "2h", 0.5, 0.5, 0.3086]]}}, "values": {"formation_energy_eV_per_atom": -0.295, "energy_above_hull_meV_per_atom": 11, "cohesive_energy_eV_per_atom": 3.92, "band_gap_eV": 0.0, "states_at_fermi_level_per_eV_per_atom": 0.7, "unenhanced_sommerfeld_coefficient_mJ_per_K2_per_mol_of_atoms": 1.66, "density_g_per_cm3": 6.24, "volume_Å3_per_atom": 19.02, "magnetic_order": "none", "dimensions_of_bonding": 3, "is_polar": false, "nearest_neighbours_Å": {"Sc–Ni": 2.78, "Sc–Ag": 2.94}, "neighbours": {"Sc1": "8 Ag at 2.94 Å and 6 Sc (4 at 3.32 and 2 at 3.55 Å)", "Sc2": "8 Ag (4 at 2.94 and 4 at 2.95 Å) and 6 Sc (4 at 3.32, 1 at 3.55 and 1 at 3.57 Å)", "Sc3": "4 Ni at 2.78 Å, 4 Ag at 2.96 Å and 6 Sc (1 at 2.98, 4 at 3.32 and 1 at 3.57 Å)", "Ni": "8 Sc at 2.78 Å and 2 Ag at 3.29 Å", "Ag1": "8 Sc (4 at 2.94 and 4 at 2.95 Å) and 4 Ag at 3.32 Å", "Ag2": "8 Sc (4 at 2.94 and 4 at 2.96 Å), 1 Ni at 3.29 Å and 4 Ag at 3.32 Å"}, "shortest_distances_of_other_pairs_Å": {"Ni–Ni": 3.32}, "lowest_mixture_of_other_formulas": [{"formula": "ScAg", "space_group": "Pm-3m", "share_of_atoms": 0.7, "formation_energy_eV_per_atom": -0.266, "structure_is_from": "the Materials Project"}, {"formula": "Sc3Ni2Ag", "space_group": "P4/mmm", "share_of_atoms": 0.3, "formation_energy_eV_per_atom": -0.401, "structure_is_by_analogy": true}], "energy_above_that_mixture_meV_per_atom": 11}, "notes_on_the_results": {"notes": ["The relaxed crystal is itself among the listed phases, one from Alexandria.", "No lower state came from starting with parallel or opposed spins."]}, "run_times": {"relaxation_and_ground_state": ["The learned potential PET-OMat, first guess at the structure, which DFT may not use (10 atoms): 11 s on 4 vCPUs (AMD EPYC).", "r²SCAN single point, 9 runs: from 6 s (10 atoms, 162 k-points, light settings) to 25 s (20 atoms, 81 k-points, spin-polarised, light settings) on 4 vCPUs (AMD EPYC), summing to 1.9 min.", "r²SCAN single point, 3 runs (20 atoms, spin-polarised, light settings): from 15 s to 22 s (both of those: 98 k-points) on 16 vCPUs (AMD EPYC), summing to 59 s.", "r²SCAN relaxation (10 atoms, 256 k-points, 5 steps): 13 s on 16 vCPUs (AMD EPYC).", "r²SCAN single point with band energies (10 atoms, 288 k-points, bands at 141 k-points): 14 s on 16 vCPUs (AMD EPYC).", "Together these used 31 vCPU-minutes."]}}